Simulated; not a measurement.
{"formula": "Ho5Co2Bi", "space_group": "I4/mcm", "property": "magnetic moments under pressure", "method": {"name": "r²SCAN, from cells of slightly less and more volume with the shape and atoms relaxed, at 0 K", "program": "our DFT code", "known_error": "In our tests of r²SCAN on three strongly magnetic metals, the net moment's fall with pressure was within 12% of the measured one in two of them, but three times too small in YFe₂, and in 29 crystals whose d ln m/d ln V was 1 or more, another meta-GGA found no magnetic order in half, and typically differed by a factor of two in the rest; none of those tests used our PAW files with 4f in the core."}, "notes": ["The values leave out spin–orbit coupling.", "The remaining notes are on the crystal's structure and ground state.", "Ho is calculated as trivalent, with its 4f electrons held in the core, so their moment and levels are left out. Its PAW file is pslibrary's, regenerated with an added f projector that was set by agreement with VASP.", "r²SCAN puts the magnetic metals Cr, Fe and Co too low in energy beside many of their compounds, so one that has been made can seem unstable, most of all where that element is among its competing phases.", "The ground state's values with spin–orbit coupling are our DFT code's without it, plus the changes that VASP finds in r²SCAN, since our DFT code can't add it with our PAW files that hold 4f electrons in the core.", "r²SCAN can give a metal moments that are too large, or that the real one lacks, and can choose the wrong order."], "caution": "The crystal's structure or ground state is in some doubt; see the notes after the results.", "values": {"log_moment_slope_with_log_volume": 2.61, "hydrostatic_bulk_modulus_GPa": 57.0}, "structure": {"cell": {"a": 7.655, "c": 13.257}, "sites": [["Ho", "4c", 0, 0, 0], ["Ho", "16l", 0.1547, 0.6547, 0.1317], ["Co", "8h", 0.3632, 0.8632, 0], ["Bi", "4a", 0, 0, 0.25]], "relaxed_in": "r²SCAN", "starting_structure": "a calculated one from the Materials Project"}, "ground_state": {"method": "r²SCAN", "program": "our DFT code", "energy_above_hull_meV_per_atom": 51, "magnetic_order_without_4f_moments": "antiferromagnetic"}, "notes_on_the_results": {"notes": ["With 2% less and more volume (steps of 0.02 in ln V), and the shape and atoms relaxed, in the same magnetic order, the pressure changes by +1.18 and −1.09 GPa, which is a bulk modulus of 57.0 GPa. Each 1% of volume changes a by 0.26% and c by 0.47%.", "The integral of the spin density's size, which is 0.59 μB per atom, changes by −5.48% when squeezed and by +4.97% when stretched, so d ln m/d ln V is 2.61.", "The remaining notes are on the crystal's structure and ground state.", "In its magnetic order, a distortion shifts atoms by up to 0.01 Å, which is averaged out in the structure that is given."]}, "run_times": {"this_property": ["Our DFT code, r²SCAN relaxation in a fixed cell, 8 runs (32 atoms, 128 k-points, spin-polarised): from 2.7 min (1 step) to 12 min (5 steps) on 16 vCPUs (AMD EPYC), summing to 43 min."]}}